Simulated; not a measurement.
{"formula": "BiAlO3", "space_group": "C2/c", "property": "relaxed structure and formation energy", "method": {"name": "r²SCAN", "program": "dft", "known_error": "On oxides and halides in our tests, it missed measured formation enthalpies by 0.07 eV per atom and volumes by 1% on average. Its competing phases and elements may have used any of our builds. Put on one zero, their energies agreed within 0.13 meV per atom in nine of ten, but about one magnetic run in fifty ended in another state."}, "notes": ["A learned potential took the relaxation's first steps, and DFT finished it. No distortion of lower symmetry was looked for, except any that an order of spins or orbitals brings, so the crystal may be unstable against one.", "The values with spin–orbit coupling rest on a further run, with no atom moved. All the others leave it out. In our tests on four compounds of Pb, formation energies lay 0.12 eV per atom below measured enthalpies on average without the coupling, and 0.03 below with it.", "The hull is built from a list of measured and predicted phases of these elements, in the same method. Most of those were relaxed by a learned potential and then loosely by DFT, which in a few left the potential's cell as it was.", "Without spin–orbit coupling, which lowers free atoms of Tl, Pb, Bi and Po, the cohesive energy is too high.", "A label such as Al1 counts that element's sites, in the structure's order.", "The formation energy is relative to rhombohedral Bi, fcc Al and O₂ molecules.", "With spin–orbit coupling a gap in r²SCAN is usually too narrow, so it needn't be nearer the real one than the gap without."], "values": {"formation_energy_eV_per_atom": -2.25, "energy_above_hull_meV_per_atom": 67, "cohesive_energy_eV_per_atom": 5.13, "band_gap_eV": 2.82, "gap_is_direct": false, "least_direct_gap_eV": 2.9, "density_g_per_cm3": 8.58, "volume_Å3_per_atom": 11.0, "magnetic_order": "none", "formation_energy_with_spin_orbit_eV_per_atom": -2.153, "band_gap_with_spin_orbit_eV": 2.42, "least_direct_gap_with_spin_orbit_eV": 2.49, "dimensions_of_bonding": 3, "is_polar": false, "nearest_neighbours_Å": {"Al–O": 1.89, "Bi–O": 2.27}, "neighbours": {"Bi": "10 O at 2.27 to 2.97 Å [2 more O at 3.07 to 3.14 Å]", "Al1": "6 O (2 at 1.89, 2 at 1.92 and 2 at 1.97 Å) [AlO₆ octahedron, angles 85 to 95°]", "Al2": "6 O (2 at 1.89, 2 at 1.92 and 2 at 1.97 Å) [AlO₆ octahedron, angles 84 to 98°]", "O1": "2 Al at 1.92 Å (158° apart) and 2 Bi at 2.31 and 2.46 Å", "O2": "2 Al at 1.89 and 1.97 Å (162° apart) and 4 Bi (1 at 2.27 and 3 at 2.66 to 2.91 Å)", "O3": "2 Al at 1.89 and 1.97 Å (165° apart) and 3 Bi (1 at 2.29, 1 at 2.72 and 1 at 2.90 Å)"}, "shortest_distances_of_other_pairs_Å": {"Bi–Al": 3.12, "Bi–Bi": 3.64, "Al–Al": 3.77}, "lowest_mixture_of_other_formulas": [{"formula": "Bi2Al4O9", "space_group": "Pbam", "share_of_atoms": 0.75, "formation_energy_eV_per_atom": -2.661, "structure_is_from": "the Materials Project"}, {"formula": "Bi2O3", "space_group": "P2_1/c", "share_of_atoms": 0.25, "formation_energy_eV_per_atom": -1.284, "structure_is_from": "the Materials Project"}], "energy_above_that_mixture_meV_per_atom": 67}, "measured": ["Measured on BiAlO3 (perovskite, R3c): density 8.201 g/cm³ (from unit-cell volume)."], "structure": {"cell": {"a": 9.248, "b": 5.395, "c": 9.315, "beta": 108.83}, "sites": [["Bi", "8f", 0.132, 0.2108, 0.6316], ["Al", "4c", 0.25, 0.25, 0], ["Al", "4e", 0, 0.2484, 0.25], ["O", "8f", 0.096, 0.2114, 0.0964], ["O", "8f", 0.1396, 0.0214, 0.8518], ["O", "8f", 0.1453, 0.478, 0.3658]], "relaxed_in": "r²SCAN", "before_relaxation": {"source": "a calculated one from the Alexandria database", "space_group": "C2/c", "cell": {"a": 9.327, "b": 5.428, "c": 9.383, "beta": 108.95}, "sites": [["Bi", "8f", 0.1318, 0.215, 0.6311], ["Al", "4c", 0.25, 0.25, 0], ["Al", "4e", 0, 0.2489, 0.25], ["O", "8f", 0.0941, 0.2154, 0.0944], ["O", "8f", 0.1414, 0.0168, 0.8522], ["O", "8f", 0.1448, 0.4824, 0.3639]]}}, "notes_on_the_results": {"notes": ["Through its 10 O, Bi shares faces with 4 Bi and 5 Al, edges with 1 Bi and 2 Al, and corners with 8 Bi and 1 Al. Through its 6 O, Al1 shares faces with 4 Bi, edges with 4 Bi, and corners with 6 Al (Al–O–Al 158 to 165°). Through its 6 O, Al2 shares faces with 6 Bi, and corners with 2 Bi and 6 Al (Al–O–Al 158 to 165°).", "Another structure of this formula, one built by analogy with a form of BiGaO₃, in space group Pcca, lies 21 meV per atom below the crystal. That structure has a formation energy of −2.271 eV per atom and 13.3 Å³ per atom, and is listed with 20 atoms in its primitive cell. On its own mesh of k-points, that structure's gap is 2.8 eV in r²SCAN.", "Another structure of this formula, a measured one (COD 4002369) in space group R3c, lies 14 meV per atom below the crystal.", "No moments survive from a start with parallel spins.", "The band gap is indirect, from a point near k = (1, 0.19, 0) to the zone-boundary point k = (1, 0, 0). At their nearest, the two edges' k-points lie 0.22 Å⁻¹ apart. The least direct gap lies at the zone-boundary point k = (1, 0, 0). Here k is in the reciprocal axes of the conventional cell.", "Without spin–orbit coupling, a wide gap in r²SCAN of an oxide of Bi is typically within about 10% of the measured edge of absorption."]}, "run_times": {"relaxation_and_ground_state": ["The learned potential PET-MAD, first guess at the structure, which DFT may not use (20 atoms): 12 s on 4 vCPUs (AMD EPYC).", "r²SCAN single point, 2 runs (20 atoms): 9 s (30 k-points) and 18 s (48 k-points, spin-polarised) on 4 vCPUs (AMD EPYC).", "r²SCAN single point (20 atoms, 196 k-points): 12 s on 16 vCPUs (AMD EPYC).", "r²SCAN relaxation (20 atoms, 48 k-points, 6 steps): 9 s on 16 vCPUs (AMD EPYC).", "r²SCAN single point with band energies (20 atoms, 48 k-points, bands at 80 k-points): 6 s on 16 vCPUs (AMD EPYC).", "r²SCAN single point with band energies, 2 runs (20 atoms, 48 k-points): 9 s (bands at 15 k-points) and 11 s (bands at 28 k-points) on 4 vCPUs (AMD EPYC).", "r²SCAN+SOC single point with band energies, 2 runs (20 atoms, 30 k-points): 7 s (bands at 12 k-points) and 23 s (with a search for the band edges over many further k-points) on 16 vCPUs (AMD EPYC).", "Together these used 19 vCPU-minutes."]}}